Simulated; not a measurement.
{"formula": "Ni15Ti4O24", "space_group": "P-3m1", "property": "infrared spectrum", "method": {"name": "r²SCAN+U (U = 2.4 eV on Ni and 1.4 eV on Ti), from the harmonic vibrations at Γ and the Born charges, with those charges from Berry phases, and with the electronic permittivity in HSE06", "program": "dft", "known_error": "In our tests of r²SCAN on 200 measured infrared and Raman lines of 41 crystals, half of the frequencies were within 1.6% and nine in ten within 7%, soft ones worst, but no intensity was compared with a measurement; none of those tests was on a magnet."}, "notes": ["In our tests HSE06's electronic permittivity was 5% below the measured one in MnO, and 7 to 25% below PBEsol+U's in four oxides.", "By symmetry, the optical modes are 14A1g + 18Eg, seen in Raman spectra alone; 18A2u + 24Eu, seen in infrared spectra alone; and 6A1u + 4A2g, seen in neither.", "Only a few kinds of bond are examined in naming a mode's motion, so it may also stretch others.", "The lines are at their harmonic, transverse frequencies. Stability away from Γ wasn't calculated. Intensities are areas, averaged over directions and for a mole of the formula as it's written. A relative one has the largest as 100, and is null where symmetry forbids the line. Brackets give the direction of the field that is absorbed. Only the main shares of the kinetic energy are given.", "The remaining notes are on the crystal's structure and ground state.", "In our tests on oxides of divalent Mn or Ni, the gap in r²SCAN with a U was mostly too narrow, by up to 1.8 eV.", "r²SCAN+U can choose the wrong magnetic order, or give one to a crystal that really has none."], "structure": {"cell": {"a": 5.904, "c": 14.375}, "sites": [["Ni", "1a", 0, 0, 0], ["Ni", "2d", "1/3", "2/3", 0.3324], ["Ni", "3e", 0.5, 0, 0], ["Ni", "3f", 0.5, 0, 0.5], ["Ni", "6i", 0.1648, 0.8352, 0.1665], ["Ti", "2c", 0, 0, 0.3759], ["Ti", "2d", "1/3", "2/3", 0.7117], ["O", "2c", 0, 0, 0.2483], ["O", "2d", "1/3", "2/3", 0.0831], ["O", "2d", "1/3", "2/3", 0.5832], ["O", "6i", 0.1503, 0.8497, 0.9252], ["O", "6i", 0.1703, 0.8297, 0.4174], ["O", "6i", 0.4965, 0.5035, 0.247]], "relaxed_in": "r²SCAN+U (U = 2.4 eV on Ni and 1.4 eV on Ti)", "starting_structure": "a calculated one from the Materials Project"}, "values": {"infrared_active_lines": 42, "strongest_line_cm-1": 622, "its_intensity_km_per_mol": 7537, "total_intensity_km_per_mol": 30636, "highest_polar_longitudinal_frequency_cm-1": 799, "lines": [{"frequency_cm-1": 81, "symmetry": "Eu (⊥ c)", "relative_intensity": 0, "raman_active": false, "kinetic_energy": "Ni 65%, O 26%"}, {"frequency_cm-1": 93, "symmetry": "Eg", "relative_intensity": null, "raman_active": true, "kinetic_energy": "Ni 53%, O 25%, Ti 22%"}, {"frequency_cm-1": 149, "symmetry": "Eu (⊥ c)", "relative_intensity": 0, "raman_active": false, "kinetic_energy": "Ni 74%, O 16%"}, {"frequency_cm-1": 151, "symmetry": "A2u (∥ c)", "relative_intensity": 0, "raman_active": false, "kinetic_energy": "Ni 74%, O 21%"}, {"frequency_cm-1": 154, "symmetry": "A2g", "relative_intensity": null, "raman_active": false, "kinetic_energy": "Ni 87%"}, {"frequency_cm-1": 155, "symmetry": "A1u", "relative_intensity": null, "raman_active": false, "kinetic_energy": "Ni 85%"}, {"frequency_cm-1": 160, "symmetry": "Eg", "relative_intensity": null, "raman_active": true, "kinetic_energy": "Ni 69%, O 18%"}, {"frequency_cm-1": 163, "symmetry": "A1u", "relative_intensity": null, "raman_active": false, "kinetic_energy": "Ni 89%"}, {"frequency_cm-1": 165, "symmetry": "Eu (⊥ c)", "relative_intensity": 0, "raman_active": false, "kinetic_energy": "Ni 90%"}, {"frequency_cm-1": 170, "symmetry": "A1g", "relative_intensity": null, "raman_active": true, "kinetic_energy": "Ni 61%, O 25%"}, {"frequency_cm-1": 189, "symmetry": "Eu (⊥ c)", "relative_intensity": 0, "raman_active": false, "kinetic_energy": "Ni 77%"}, {"frequency_cm-1": 195, "symmetry": "Eu (⊥ c)", "relative_intensity": 0, "raman_active": false, "kinetic_energy": "Ni 70%, Ti 15%"}, {"frequency_cm-1": 202, "symmetry": "Eu (⊥ c)", "relative_intensity": 0, "raman_active": false, "kinetic_energy": "Ni 70%, Ti 16%"}, {"frequency_cm-1": 203, "symmetry": "Eg", "relative_intensity": null, "raman_active": true, "kinetic_energy": "Ni 47%, Ti 31%, O 22%"}, {"frequency_cm-1": 204, "symmetry": "A2u (∥ c)", "relative_intensity": 0, "raman_active": false, "kinetic_energy": "Ni 56%, Ti 26%, O 18%"}, {"frequency_cm-1": 208, "symmetry": "A2u (∥ c)", "relative_intensity": 0, "raman_active": false, "kinetic_energy": "Ti 50%, Ni 28%, O 22%"}, {"frequency_cm-1": 210, "symmetry": "A1u", "relative_intensity": null, "raman_active": false, "kinetic_energy": "Ni 96%"}, {"frequency_cm-1": 211, "symmetry": "Eu (⊥ c)", "relative_intensity": 0, "raman_active": false, "kinetic_energy": "Ni 86%"}, {"frequency_cm-1": 213, "symmetry": "A1g", "relative_intensity": null, "raman_active": true, "kinetic_energy": "Ti 60%, O 34%"}, {"frequency_cm-1": 215, "symmetry": "Eg", "relative_intensity": null, "raman_active": true, "kinetic_energy": "Ni 79%"}, {"frequency_cm-1": 218, "symmetry": "Eu (⊥ c)", "relative_intensity": 0, "raman_active": false, "kinetic_energy": "Ni 89%"}, {"frequency_cm-1": 232, "symmetry": "A1g", "relative_intensity": null, "raman_active": true, "kinetic_energy": "Ni 69%, Ti 19%"}, {"frequency_cm-1": 234, "symmetry": "Eu (⊥ c)", "relative_intensity": 0, "raman_active": false, "kinetic_energy": "Ni 95%"}, {"frequency_cm-1": 242, "symmetry": "A2u (∥ c)", "relative_intensity": 0, "raman_active": false, "kinetic_energy": "Ni 89%"}, {"frequency_cm-1": 248, "symmetry": "Eg", "relative_intensity": null, "raman_active": true, "kinetic_energy": "Ni 56%, Ti 26%, O 19%"}, {"frequency_cm-1": 256, "symmetry": "A2u (∥ c)", "relative_intensity": 1, "raman_active": false, "kinetic_energy": "Ni 74%, O 19%"}, {"frequency_cm-1": 287, "symmetry": "Eu (⊥ c)", "relative_intensity": 1, "raman_active": false, "kinetic_energy": "Ni 57%, Ti 23%, O 20%"}, {"frequency_cm-1": 290, "symmetry": "Eg", "relative_intensity": null, "raman_active": true, "kinetic_energy": "Ni 54%, O 24%, Ti 22%"}, {"frequency_cm-1": 294, "symmetry": "A2u (∥ c)", "relative_intensity": 0, "raman_active": false, "kinetic_energy": "Ni 75%"}, {"frequency_cm-1": 300, "symmetry": "A1g", "relative_intensity": null, "raman_active": true, "kinetic_energy": "Ni 59%, Ti 26%"}, {"frequency_cm-1": 301, "symmetry": "Eg", "relative_intensity": null, "raman_active": true, "kinetic_energy": "O 97%"}, {"frequency_cm-1": 309, "symmetry": "A2g", "relative_intensity": null, "raman_active": false, "kinetic_energy": "O 98%", "motion": "stretches Ni–O"}, {"frequency_cm-1": 310, "symmetry": "Eu (⊥ c)", "relative_intensity": 20, "raman_active": false, "kinetic_energy": "Ni 71%, O 24%"}, {"frequency_cm-1": 312, "symmetry": "A2u (∥ c)", "relative_intensity": 4, "raman_active": false, "kinetic_energy": "Ni 84%"}, {"frequency_cm-1": 314, "symmetry": "A1g", "relative_intensity": null, "raman_active": true, "kinetic_energy": "Ni 74%, Ti 16%"}, {"frequency_cm-1": 317, "symmetry": "Eu (⊥ c)", "relative_intensity": 6, "raman_active": false, "kinetic_energy": "Ni 65%, O 19%, Ti 16%"}, {"frequency_cm-1": 323, "symmetry": "Eg", "relative_intensity": null, "raman_active": true, "kinetic_energy": "O 97%", "motion": "stretches Ni–O"}, {"frequency_cm-1": 327, "symmetry": "A2u (∥ c)", "relative_intensity": 12, "raman_active": false, "kinetic_energy": "Ni 81%"}, {"frequency_cm-1": 336, "symmetry": "A2u (∥ c)", "relative_intensity": 0, "raman_active": false, "kinetic_energy": "Ni 90%"}, {"frequency_cm-1": 339, "symmetry": "Eu (⊥ c)", "relative_intensity": 2, "raman_active": false, "kinetic_energy": "O 77%, Ni 22%", "motion": "stretches Ni–O"}, {"frequency_cm-1": 340, "symmetry": "A2g", "relative_intensity": null, "raman_active": false, "kinetic_energy": "O 100%", "motion": "stretches Ni–O"}, {"frequency_cm-1": 342, "symmetry": "A1u", "relative_intensity": null, "raman_active": false, "kinetic_energy": "O 88%", "motion": "stretches Ni–O"}, {"frequency_cm-1": 344, "symmetry": "Eg", "relative_intensity": null, "raman_active": true, "kinetic_energy": "O 94%", "motion": "stretches Ni–O"}, {"frequency_cm-1": 352, "symmetry": "Eg", "relative_intensity": null, "raman_active": true, "kinetic_energy": "O 91%", "motion": "stretches Ni–O"}, {"frequency_cm-1": 356, "symmetry": "Eu (⊥ c)", "relative_intensity": 9, "raman_active": false, "kinetic_energy": "O 88%", "motion": "stretches Ni–O"}, {"frequency_cm-1": 368, "symmetry": "Eu (⊥ c)", "relative_intensity": 7, "raman_active": false, "kinetic_energy": "O 82%, Ni 16%", "motion": "stretches Ni–O"}, {"frequency_cm-1": 373, "symmetry": "A2g", "relative_intensity": null, "raman_active": false, "kinetic_energy": "O 89%", "motion": "stretches Ni–O"}, {"frequency_cm-1": 375, "symmetry": "Eg", "relative_intensity": null, "raman_active": true, "kinetic_energy": "O 89%", "motion": "stretches Ni–O"}, {"frequency_cm-1": 378, "symmetry": "A1u", "relative_intensity": null, "raman_active": false, "kinetic_energy": "O 89%", "motion": "stretches Ni–O"}, {"frequency_cm-1": 380, "symmetry": "A2u (∥ c)", "relative_intensity": 18, "raman_active": false, "kinetic_energy": "O 77%, Ni 21%", "motion": "stretches Ni–O"}, {"frequency_cm-1": 382, "symmetry": "Eu (⊥ c)", "relative_intensity": 3, "raman_active": false, "kinetic_energy": "O 88%", "motion": "stretches Ni–O"}, {"frequency_cm-1": 395, "symmetry": "A1g", "relative_intensity": null, "raman_active": true, "kinetic_energy": "O 92%", "motion": "stretches Ni–O"}, {"frequency_cm-1": 398, "symmetry": "Eg", "relative_intensity": null, "raman_active": true, "kinetic_energy": "O 89%", "motion": "stretches Ni–O"}, {"frequency_cm-1": 416, "symmetry": "A1g", "relative_intensity": null, "raman_active": true, "kinetic_energy": "O 87%", "motion": "stretches Ni–O"}, {"frequency_cm-1": 420, "symmetry": "Eu (⊥ c)", "relative_intensity": 43, "raman_active": false, "kinetic_energy": "O 86%", "motion": "stretches Ni–O"}, {"frequency_cm-1": 448, "symmetry": "A2u (∥ c)", "relative_intensity": 8, "raman_active": false, "kinetic_energy": "O 87%", "motion": "stretches Ni–O"}, {"frequency_cm-1": 450, "symmetry": "Eu (⊥ c)", "relative_intensity": 0, "raman_active": false, "kinetic_energy": "O 96%", "motion": "stretches Ni–O"}, {"frequency_cm-1": 454, "symmetry": "Eg", "relative_intensity": null, "raman_active": true, "kinetic_energy": "O 97%", "motion": "stretches Ni–O"}, {"frequency_cm-1": 456, "symmetry": "Eu (⊥ c)", "relative_intensity": 0, "raman_active": false, "kinetic_energy": "O 95%", "motion": "stretches Ni–O"}, {"frequency_cm-1": 458, "symmetry": "A1u", "relative_intensity": null, "raman_active": false, "kinetic_energy": "O 94%", "motion": "stretches Ni–O"}, {"frequency_cm-1": 481, "symmetry": "A2u (∥ c)", "relative_intensity": 3, "raman_active": false, "kinetic_energy": "O 87%", "motion": "stretches Ni–O"}, {"frequency_cm-1": 482, "symmetry": "Eg", "relative_intensity": null, "raman_active": true, "kinetic_energy": "O 94%"}, {"frequency_cm-1": 484, "symmetry": "Eu (⊥ c)", "relative_intensity": 14, "raman_active": false, "kinetic_energy": "O 93%", "motion": "stretches Ni–O"}, {"frequency_cm-1": 486, "symmetry": "A1g", "relative_intensity": null, "raman_active": true, "kinetic_energy": "O 91%"}, {"frequency_cm-1": 499, "symmetry": "A2u (∥ c)", "relative_intensity": 11, "raman_active": false, "kinetic_energy": "O 88%", "motion": "stretches Ni–O"}, {"frequency_cm-1": 508, "symmetry": "Eu (⊥ c)", "relative_intensity": 2, "raman_active": false, "kinetic_energy": "O 97%", "motion": "stretches Ni–O"}, {"frequency_cm-1": 508, "symmetry": "Eg", "relative_intensity": null, "raman_active": true, "kinetic_energy": "O 100%"}, {"frequency_cm-1": 548, "symmetry": "Eg", "relative_intensity": null, "raman_active": true, "kinetic_energy": "O 98%", "motion": "stretches Ni–O"}, {"frequency_cm-1": 561, "symmetry": "A1g", "relative_intensity": null, "raman_active": true, "kinetic_energy": "O 96%", "motion": "stretches Ni–O"}, {"frequency_cm-1": 576, "symmetry": "A1g", "relative_intensity": null, "raman_active": true, "kinetic_energy": "O 98%", "motion": "stretches Ni–O"}, {"frequency_cm-1": 581, "symmetry": "Eu (⊥ c)", "relative_intensity": 9, "raman_active": false, "kinetic_energy": "O 59%, Ni 40%", "motion": "stretches Ni–O"}, {"frequency_cm-1": 596, "symmetry": "A2u (∥ c)", "relative_intensity": 41, "raman_active": false, "kinetic_energy": "O 63%, Ni 30%", "motion": "stretches Ni–O"}, {"frequency_cm-1": 622, "symmetry": "Eu (⊥ c)", "relative_intensity": 100, "raman_active": false, "kinetic_energy": "O 66%, Ti 34%", "motion": "stretches Ti–O"}, {"frequency_cm-1": 636, "symmetry": "Eg", "relative_intensity": null, "raman_active": true, "kinetic_energy": "O 70%, Ti 30%", "motion": "stretches Ti–O"}, {"frequency_cm-1": 638, "symmetry": "Eu (⊥ c)", "relative_intensity": 49, "raman_active": false, "kinetic_energy": "O 67%, Ti 33%", "motion": "stretches Ti–O"}, {"frequency_cm-1": 638, "symmetry": "A1g", "relative_intensity": null, "raman_active": true, "kinetic_energy": "O 71%, Ti 29%", "motion": "stretches Ti–O"}, {"frequency_cm-1": 638, "symmetry": "Eg", "relative_intensity": null, "raman_active": true, "kinetic_energy": "O 67%, Ti 33%", "motion": "stretches Ti–O"}, {"frequency_cm-1": 652, "symmetry": "A2u (∥ c)", "relative_intensity": 0, "raman_active": false, "kinetic_energy": "O 75%, Ti 24%", "motion": "stretches Ti–O"}, {"frequency_cm-1": 703, "symmetry": "A2u (∥ c)", "relative_intensity": 37, "raman_active": false, "kinetic_energy": "O 71%, Ti 22%"}, {"frequency_cm-1": 731, "symmetry": "A1g", "relative_intensity": null, "raman_active": true, "kinetic_energy": "O 98%"}, {"frequency_cm-1": 736, "symmetry": "A2u (∥ c)", "relative_intensity": 0, "raman_active": false, "kinetic_energy": "O 99%"}, {"frequency_cm-1": 760, "symmetry": "A2u (∥ c)", "relative_intensity": 1, "raman_active": false, "kinetic_energy": "O 98%"}, {"frequency_cm-1": 766, "symmetry": "A1g", "relative_intensity": null, "raman_active": true, "kinetic_energy": "O 100%"}, {"frequency_cm-1": 792, "symmetry": "A1g", "relative_intensity": null, "raman_active": true, "kinetic_energy": "O 74%, Ti 25%", "motion": "stretches Ti–O"}]}, "ground_state": {"method": "r²SCAN+U", "program": "dft", "energy_above_hull_meV_per_atom": 0, "magnetic_order": "ferrimagnetic"}, "notes_on_the_results": {"notes": ["The Born charges, as means over directions and each element's atoms, are 2.17 for Ni, 4.32 for Ti and −2.08 for O. A line's dipole needn't follow from the mean Born charges, since their principal values run from 1.17 to 3.04 for Ni and from −3.89 to −1.34 for O."]}, "run_times": {"this_property": ["r²SCAN+U finite-difference Γ-point phonons with their ground state (43 atoms, 50 k-points, spin-polarised): 55 min on 16 vCPUs (Intel Xeon).", "r²SCAN+U single point with Berry-phase polarisation, 34 runs (43 atoms, 50 k-points, spin-polarised): 19 s to 2.9 min each on 16 vCPUs, summing to 30 min.", "HSE06 single point (43 atoms, 9 k-points, spin-polarised): 28 s on 16 vCPUs (AMD EPYC).", "HSE06 DFPT permittivity and Born charges with their ground state (43 atoms, 9 k-points, further k-points of its own for the field's response, spin-polarised): 11 min on 32 vCPUs (Intel Xeon).", "Together these used 28 vCPU-hours."]}}